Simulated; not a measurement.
{"formula": "Rb6AlS4", "space_group": "P6_3mc", "property": "Bader charges", "method": {"name": "r²SCAN+rVV10, with Bader's analysis of the density", "program": "our DFT code", "known_error": "In our tests on over 100 crystals, our DFT code's and VASP's mean charges of an element differed by 0.01 e in the median, and by about 0.3 e at most, in perchlorates, where our DFT code's match a calculation with all the electrons."}, "notes": ["Sites are numbered by element in the order of the structure's list, and are given only where an element's atoms differ by 0.05 e or more.", "A Bader charge is not an oxidation state: in a salt it's usually smaller, and in an alloy it also counts how the atoms share the space.", "Our own script averages the atoms' charges, and gives any maximum of the density on a bond between two like atoms of a non-metal or metalloid to those atoms."], "caution": "Some of these results are doubtful; see the notes after them.", "structure": {"cell": {"a": 10.324, "c": 7.821}, "sites": [["Rb", "6c", 0.1356, 0.8644, 0], ["Rb", "6c", 0.4703, 0.5297, 0.3059], ["Al", "2b", "1/3", "2/3", 0.7016], ["S", "2b", "1/3", "2/3", -0.0033], ["S", "6c", 0.2121, 0.7879, 0.6081]], "relaxed_in": "r²SCAN+rVV10", "starting_structure": "a calculated one from the Alexandria database"}, "values": {"mean_charges_e": null}, "ground_state": {"method": "r²SCAN+rVV10", "program": "our DFT code", "energy_above_hull_meV_per_atom": 1, "magnetic_order": "ferromagnetic", "kind_of_order_is_decided_in_this_method": false}, "notes_on_the_results": {"notes": ["A run for this analysis departs from the ground state's: a moment differs by 0.64 μB. So one of the two isn't converged, or they are in different states. For that reason its figures, which follow, don't count as the crystal's values.", "Bader charges, in e, as each element's mean: Rb +0.72, Al +2.31 and S −1.59.", "The density has maxima away from the nuclei, whose 0.27 electrons per formula unit belong to no atom.", "Where an element's atoms differ, their charges by site are: Rb1 +0.67 and Rb2 +0.78.", "The atoms' regions have mean volumes, in Å³, of: Rb 31.3, Al 5.4 and S 39.3. They leave out 3% of the cell, where the density is under 0.001 electrons per bohr³ or belongs to no atom.", "The remaining notes are on the crystal's structure and ground state.", "The magnetic order is undecided, since a rougher run with opposed spins, which are slight within the atomic spheres, ended near or below parallel spins and wasn't followed up. DFT often gives a metal weak moments that the real one lacks, so this one's may not be real.", "The ground state's Fermi level lies about 1.4 eV above a gap of about 1.9 eV, with 2 electrons between them for every 22 atoms."]}, "run_times": {"this_property": ["Our DFT code, r²SCAN+rVV10 single point with Bader charges (22 atoms, 175 k-points, spin-polarised): 2.4 min on 16 vCPUs (AMD EPYC)."]}}